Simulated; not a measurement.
{"formula": "LiGaBr4", "space_group": "P2_1/c", "property": "Bader charges", "method": {"name": "r²SCAN+rVV10, with Bader's analysis of the density", "program": "our DFT code", "known_error": "In our tests on over 100 crystals, our DFT code's and VASP's mean charges of an element differed by 0.01 e in the median, and by about 0.3 e at most, in perchlorates, where our DFT code's match a calculation with all the electrons."}, "notes": ["Sites are numbered by element in the order of the structure's list, and are given only where an element's atoms differ by 0.05 e or more.", "A Bader charge is not an oxidation state: in a salt it's usually smaller, and in an alloy it also counts how the atoms share the space.", "Our own script averages the atoms' charges, and gives any maximum of the density on a bond between two like atoms of a non-metal or metalloid to those atoms.", "The remaining notes are on the crystal's structure and ground state.", "The gap of a halide in r²SCAN+rVV10 is typically 25 to 35% too narrow, by our tests."], "structure": {"cell": {"a": 7.38, "b": 6.736, "c": 13.48, "beta": 92.85}, "sites": [["Li", "4e", 0.1482, 0.0088, 0.3733], ["Ga", "4e", 0.2984, 0.1772, 0.5998], ["Br", "4e", 0.0632, 0.1745, 0.187], ["Br", "4e", 0.1892, 0.6474, 0.067], ["Br", "4e", 0.3122, 0.1726, 0.945], ["Br", "4e", 0.4315, 0.6867, 0.8052]], "relaxed_in": "r²SCAN+rVV10", "starting_structure": "a calculated one from the Materials Project"}, "values": {"mean_charges_e": {"Li": 0.91, "Ga": 1.4, "Br": -0.58}, "charges_of_unlike_sites_e": {"Br1": -0.61, "Br2": -0.6, "Br3": -0.56, "Br4": -0.55}, "mean_basin_volumes_Å3": {"Li": 4.0, "Ga": 12.6, "Br": 37.7}}, "ground_state": {"method": "r²SCAN+rVV10", "program": "our DFT code", "energy_above_hull_meV_per_atom": 0, "magnetic_order": "none"}, "run_times": {"this_property": ["Our DFT code, r²SCAN+rVV10 single point with Bader charges (24 atoms, 60 k-points): 22 s on 16 vCPUs (AMD EPYC)."]}}